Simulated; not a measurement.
{"series": "2 H, at the vacancy that O221 leaves in a stack of amorphous HfO₂ on amorphous Al₂O₃, and in stacks made from the same glass, by the share of Zr among Hf and Zr", "what_changes": "the share of Zr among Hf and Zr, and with it the glass's own bonds and built-in field, as it rearranged when its cations were replaced. So a change between members is partly an accident of this small cell, and needn't have the sign of the mean over a film", "about": "These values are gathered from the members' own records, and the series may have further members that aren't given here. A pair of members is compared in the methods that have both. The methods disagree on it if two put it in opposite orders, each by more than any stated margin, and it's otherwise too close to tell if one is within that margin. Signs are counted likewise. A percentage is null where the mean size is within the margin. Agreement between methods doesn't show that they're right.", "quantities": [{"quantity": "the binding energy against the free atoms or radicals, in eV, with the Fermi level at mid-gap in the material that each member names", "methods_and_checks": [{"for": ["0%: a vacancy of O, with amorphous HfO₂"], "about": "Plane-wave PAW DFT, with waves that fade out about a cutoff of 510 eV and end at 561, the one k-point (¼, ¼, ¼) and 0.01 eV of Gaussian smearing. The meta-GGA r²SCAN and the screened hybrid HSE06 each relaxed all the atoms, at a fixed lattice. The learned potential PET-MAD proposed the forms. Each defect is in its lowest held charge, and a group such as OH is whole unless a note says otherwise. A layer's band edges are calculated apart, in the same functional on a k-mesh, and lined up by the potential at its inner atoms. They are the bulk material's, and lack a thin layer's confinement, though a monolayer's are those of the lone sheet. A crystal's have r²SCAN's shift from spin–orbit coupling, which nothing else has, and a glass's lie in the tails of its bands. Against 10 measured activation energies of H₂'s reaction with dangling bonds and of the H's loss, with zero-point terms, HSE06 was 0.35 eV off on average (16% of their size). That missed our marks, but beat predicting no change between like cases. The others' mean misses were: HISS 0.36 eV (17%), r²SCAN 0.39 eV (18%). At the Si and Ge of a channel, its barriers counted from H₂ in the gas were on average 0.33 eV too low (21%), and its energies to free an H atom 0.48 eV too high (18%). Some of the measured barriers count from H₂ dissolved in the oxide, which could move that first error by 0.1 eV (6%) either way. Those are all in Si, SiGe, SiC or SiO₂, and no other material's, passivant's or step's energy was checked. r²SCAN's anharmonic X–H stretches were on average 2.6% from 12 measured ones, some of them on free surfaces. That failed our check, as it did no better between like cases than predicting no change. Against 10 measured levels of dangling bonds at Si and SiC under SiO₂, HSE06 was 0.58 eV off on average (28% of the gap). That failed our check, as it did no better between like cases than predicting no change. On Si its +1/0 levels were on average 0.31 eV too low (28%), and its 0/−1 levels 0.13 eV too high (12%). On SiC those of a C adatom over a second-layer C, which may not be the measured centre, were 2.01 eV too high (62%). Against 46 measured levels of main-group defects in bulk crystals, placed in the middle of such stacks' channels, HSE06 gave a value for 43, and was 0.13 eV off on average (7% of the gap). That missed our marks, but beat predicting no change between like cases. Against 24 measured levels of transition metals placed likewise, HSE06 was 0.18 eV off on average (13% of the gap). That passed our check. Against 9 measured levels in insulators, which are less surely assigned, HSE06 gave a value for 7, and was 0.54 eV off on average (8% of the insulator's calculated gap), mostly too low. That missed our marks, but beat predicting no change between like cases. Against 36 measured valence offsets at insulators, HSE06 was 0.73 eV off on average (36% of their size), mostly too low. That missed our marks, but beat predicting no change between like cases. HSE06's isotropic hyperfine couplings were a median of 22% from 9 measured ones. That missed our marks, but beat predicting no change between like cases. For amorphous HfO₂ on amorphous Al₂O₃, the HSE06 barrier for electrons from amorphous HfO₂ into amorphous Al₂O₃, as a mean over its interfaces, is 0.35 eV (126%) under the difference of their measured barriers on Si, and has the opposite sign, so which side's band edge is the higher is probably wrong here."}, {"for": ["100%: a vacancy of O, with amorphous ZrO₂"], "about": "Plane-wave PAW DFT, with waves that fade out about a cutoff of 510 eV and end at 561, the one k-point (¼, ¼, ¼) and 0.01 eV of Gaussian smearing. The meta-GGA r²SCAN and the screened hybrid HSE06 each relaxed all the atoms, at a fixed lattice. The learned potential PET-MAD proposed the forms. Each defect is in its lowest held charge, and a group such as OH is whole unless a note says otherwise. A layer's band edges are calculated apart, in the same functional on a k-mesh, and lined up by the potential at its inner atoms. They are the bulk material's, and lack a thin layer's confinement, though a monolayer's are those of the lone sheet. A crystal's have r²SCAN's shift from spin–orbit coupling, which nothing else has, and a glass's lie in the tails of its bands. Against 10 measured activation energies of H₂'s reaction with dangling bonds and of the H's loss, with zero-point terms, HSE06 was 0.35 eV off on average (16% of their size). That missed our marks, but beat predicting no change between like cases. The others' mean misses were: HISS 0.36 eV (17%), r²SCAN 0.39 eV (18%). At the Si and Ge of a channel, its barriers counted from H₂ in the gas were on average 0.33 eV too low (21%), and its energies to free an H atom 0.48 eV too high (18%). Some of the measured barriers count from H₂ dissolved in the oxide, which could move that first error by 0.1 eV (6%) either way. Those are all in Si, SiGe, SiC or SiO₂, and no other material's, passivant's or step's energy was checked. r²SCAN's anharmonic X–H stretches were on average 2.6% from 12 measured ones, some of them on free surfaces. That failed our check, as it did no better between like cases than predicting no change. Against 10 measured levels of dangling bonds at Si and SiC under SiO₂, HSE06 was 0.58 eV off on average (28% of the gap). That failed our check, as it did no better between like cases than predicting no change. On Si its +1/0 levels were on average 0.31 eV too low (28%), and its 0/−1 levels 0.13 eV too high (12%). On SiC those of a C adatom over a second-layer C, which may not be the measured centre, were 2.01 eV too high (62%). Against 46 measured levels of main-group defects in bulk crystals, placed in the middle of such stacks' channels, HSE06 gave a value for 43, and was 0.13 eV off on average (7% of the gap). That missed our marks, but beat predicting no change between like cases. Against 24 measured levels of transition metals placed likewise, HSE06 was 0.18 eV off on average (13% of the gap). That passed our check. Against 9 measured levels in insulators, which are less surely assigned, HSE06 gave a value for 7, and was 0.54 eV off on average (8% of the insulator's calculated gap), mostly too low. That missed our marks, but beat predicting no change between like cases. Against 36 measured valence offsets at insulators, HSE06 was 0.73 eV off on average (36% of their size), mostly too low. That missed our marks, but beat predicting no change between like cases. HSE06's isotropic hyperfine couplings were a median of 22% from 9 measured ones. That missed our marks, but beat predicting no change between like cases."}], "members": [{"member": "0%: a vacancy of O, with amorphous HfO₂", "note": "At mid-gap HSE06 has the charge +2 when bare, and +4 with the passivant. In HSE06's charge +4 the passivant has left the vacancy's neighbours, and bonds only to O116 and O243. The vacancy has itself moved or spread, so that charge's energies and levels include a rearrangement, which the bare defect's may lack. In HSE06's charge +3 the passivant has left the vacancy's neighbours, and bonds only to O201 and O50. That charge's energies and levels are those of the open vacancy with the passivant beside it. Bare: In HSE06's charge +2 every held start rebonded, so that the defect left the site at which it was made, or spread into the glass. A level to a charge that stayed includes that rearrangement, which needn't be undone when the carrier returns. Bare: In r²SCAN charge +1 lies 1.33 eV lower, by its relaxation alone, once the defect has moved to a site nearby, which isn't counted here. With the passivant: In HSE06's charge +4 every held start rebonded, so that the defect left the site at which it was made, or spread into the glass. A level to a charge that stayed includes that rearrangement, which needn't be undone when the carrier returns. With the passivant: In r²SCAN charge +3 lies 1.56 eV lower, by its relaxation alone, once the defect has moved to a site nearby, which isn't counted here. With the passivant: In r²SCAN charge +2 lies 0.83 eV lower, by its relaxation alone, once the defect has moved to a site nearby, which isn't counted here.", "HSE06": 4.37, "HISS": 4.72, "r²SCAN": 3.9}, {"member": "100%: a vacancy of O, with amorphous ZrO₂", "note": "At mid-gap HSE06 has the charge +2 when bare, and +4 with the passivant. In HSE06's charge +4 the passivant has left the vacancy's neighbours, and bonds only to O116 and O243. The vacancy has itself moved or spread, so that charge's energies and levels include a rearrangement, which the bare defect's may lack. In HSE06's charge +3 the passivant has left the vacancy's neighbours, and bonds only to O116 and O243. The vacancy has itself moved or spread, so that charge's energies and levels include a rearrangement, which the bare defect's may lack. Bare: In HSE06's charge +2 and +1 every held start rebonded, so that the defect left the site at which it was made, or spread into the glass. A level to a charge that stayed includes that rearrangement, which needn't be undone when the carrier returns. Bare: In r²SCAN charge 0 lies 0.98 eV lower, by its relaxation alone, once the defect has moved to a site nearby, which isn't counted here. Bare: In charge −2 the atoms ended in different forms in HSE06 and r²SCAN, so part of their difference is one of structure. With the passivant: In HSE06's charge +4 and +3 every held start rebonded, so that the defect left the site at which it was made, or spread into the glass. A level to a charge that stayed includes that rearrangement, which needn't be undone when the carrier returns. With the passivant: In r²SCAN charge +2 lies 0.75 eV lower, by its relaxation alone, once the defect has moved to a site nearby, which isn't counted here.", "HSE06": 5.01, "HISS": 5.37, "r²SCAN": 4.57}], "agreement": {"margin": 0.05, "all methods": {"on_each_member's_sign": {"agree": 2, "disagree": 0}, "on_each_pair's_order": {"agree": 1, "disagree": 0}}, "HISS against HSE06": {"on_each_member's_sign": {"agree": 2, "disagree": 0}, "on_each_pair's_order": {"agree": 1, "disagree": 0}, "mean_difference": 0.355, "mean_absolute_difference_as_percent_of_the_mean_size": 7.6, "mean_absolute_difference_in_changes_between_members_as_percent_of_their_mean_size": 1.6}, "r²SCAN against HSE06": {"on_each_member's_sign": {"agree": 2, "disagree": 0}, "on_each_pair's_order": {"agree": 1, "disagree": 0}, "mean_difference": -0.455, "mean_absolute_difference_as_percent_of_the_mean_size": 9.7, "mean_absolute_difference_in_changes_between_members_as_percent_of_their_mean_size": 4.7}}}, {"quantity": "the energy that passivation takes up, in eV, with atoms exchanged with their elements and the Fermi level at mid-gap in the material that each member names", "methods_and_checks": [{"for": ["0%: a vacancy of O, with amorphous HfO₂"], "about": "Plane-wave PAW DFT, with waves that fade out about a cutoff of 510 eV and end at 561, the one k-point (¼, ¼, ¼) and 0.01 eV of Gaussian smearing. The meta-GGA r²SCAN and the screened hybrid HSE06 each relaxed all the atoms, at a fixed lattice. The learned potential PET-MAD proposed the forms. Each defect is in its lowest held charge, and a group such as OH is whole unless a note says otherwise. A layer's band edges are calculated apart, in the same functional on a k-mesh, and lined up by the potential at its inner atoms. They are the bulk material's, and lack a thin layer's confinement, though a monolayer's are those of the lone sheet. A crystal's have r²SCAN's shift from spin–orbit coupling, which nothing else has, and a glass's lie in the tails of its bands. Against 10 measured activation energies of H₂'s reaction with dangling bonds and of the H's loss, with zero-point terms, HSE06 was 0.35 eV off on average (16% of their size). That missed our marks, but beat predicting no change between like cases. The others' mean misses were: HISS 0.36 eV (17%), r²SCAN 0.39 eV (18%). At the Si and Ge of a channel, its barriers counted from H₂ in the gas were on average 0.33 eV too low (21%), and its energies to free an H atom 0.48 eV too high (18%). Some of the measured barriers count from H₂ dissolved in the oxide, which could move that first error by 0.1 eV (6%) either way. Those are all in Si, SiGe, SiC or SiO₂, and no other material's, passivant's or step's energy was checked. r²SCAN's anharmonic X–H stretches were on average 2.6% from 12 measured ones, some of them on free surfaces. That failed our check, as it did no better between like cases than predicting no change. Against 10 measured levels of dangling bonds at Si and SiC under SiO₂, HSE06 was 0.58 eV off on average (28% of the gap). That failed our check, as it did no better between like cases than predicting no change. On Si its +1/0 levels were on average 0.31 eV too low (28%), and its 0/−1 levels 0.13 eV too high (12%). On SiC those of a C adatom over a second-layer C, which may not be the measured centre, were 2.01 eV too high (62%). Against 46 measured levels of main-group defects in bulk crystals, placed in the middle of such stacks' channels, HSE06 gave a value for 43, and was 0.13 eV off on average (7% of the gap). That missed our marks, but beat predicting no change between like cases. Against 24 measured levels of transition metals placed likewise, HSE06 was 0.18 eV off on average (13% of the gap). That passed our check. Against 9 measured levels in insulators, which are less surely assigned, HSE06 gave a value for 7, and was 0.54 eV off on average (8% of the insulator's calculated gap), mostly too low. That missed our marks, but beat predicting no change between like cases. Against 36 measured valence offsets at insulators, HSE06 was 0.73 eV off on average (36% of their size), mostly too low. That missed our marks, but beat predicting no change between like cases. HSE06's isotropic hyperfine couplings were a median of 22% from 9 measured ones. That missed our marks, but beat predicting no change between like cases. For amorphous HfO₂ on amorphous Al₂O₃, the HSE06 barrier for electrons from amorphous HfO₂ into amorphous Al₂O₃, as a mean over its interfaces, is 0.35 eV (126%) under the difference of their measured barriers on Si, and has the opposite sign, so which side's band edge is the higher is probably wrong here."}, {"for": ["100%: a vacancy of O, with amorphous ZrO₂"], "about": "Plane-wave PAW DFT, with waves that fade out about a cutoff of 510 eV and end at 561, the one k-point (¼, ¼, ¼) and 0.01 eV of Gaussian smearing. The meta-GGA r²SCAN and the screened hybrid HSE06 each relaxed all the atoms, at a fixed lattice. The learned potential PET-MAD proposed the forms. Each defect is in its lowest held charge, and a group such as OH is whole unless a note says otherwise. A layer's band edges are calculated apart, in the same functional on a k-mesh, and lined up by the potential at its inner atoms. They are the bulk material's, and lack a thin layer's confinement, though a monolayer's are those of the lone sheet. A crystal's have r²SCAN's shift from spin–orbit coupling, which nothing else has, and a glass's lie in the tails of its bands. Against 10 measured activation energies of H₂'s reaction with dangling bonds and of the H's loss, with zero-point terms, HSE06 was 0.35 eV off on average (16% of their size). That missed our marks, but beat predicting no change between like cases. The others' mean misses were: HISS 0.36 eV (17%), r²SCAN 0.39 eV (18%). At the Si and Ge of a channel, its barriers counted from H₂ in the gas were on average 0.33 eV too low (21%), and its energies to free an H atom 0.48 eV too high (18%). Some of the measured barriers count from H₂ dissolved in the oxide, which could move that first error by 0.1 eV (6%) either way. Those are all in Si, SiGe, SiC or SiO₂, and no other material's, passivant's or step's energy was checked. r²SCAN's anharmonic X–H stretches were on average 2.6% from 12 measured ones, some of them on free surfaces. That failed our check, as it did no better between like cases than predicting no change. Against 10 measured levels of dangling bonds at Si and SiC under SiO₂, HSE06 was 0.58 eV off on average (28% of the gap). That failed our check, as it did no better between like cases than predicting no change. On Si its +1/0 levels were on average 0.31 eV too low (28%), and its 0/−1 levels 0.13 eV too high (12%). On SiC those of a C adatom over a second-layer C, which may not be the measured centre, were 2.01 eV too high (62%). Against 46 measured levels of main-group defects in bulk crystals, placed in the middle of such stacks' channels, HSE06 gave a value for 43, and was 0.13 eV off on average (7% of the gap). That missed our marks, but beat predicting no change between like cases. Against 24 measured levels of transition metals placed likewise, HSE06 was 0.18 eV off on average (13% of the gap). That passed our check. Against 9 measured levels in insulators, which are less surely assigned, HSE06 gave a value for 7, and was 0.54 eV off on average (8% of the insulator's calculated gap), mostly too low. That missed our marks, but beat predicting no change between like cases. Against 36 measured valence offsets at insulators, HSE06 was 0.73 eV off on average (36% of their size), mostly too low. That missed our marks, but beat predicting no change between like cases. HSE06's isotropic hyperfine couplings were a median of 22% from 9 measured ones. That missed our marks, but beat predicting no change between like cases."}], "members": [{"member": "0%: a vacancy of O, with amorphous HfO₂", "note": "At mid-gap HSE06 has the charge +2 when bare, and +4 with the passivant. In HSE06's charge +4 the passivant has left the vacancy's neighbours, and bonds only to O116 and O243. The vacancy has itself moved or spread, so that charge's energies and levels include a rearrangement, which the bare defect's may lack. In HSE06's charge +3 the passivant has left the vacancy's neighbours, and bonds only to O201 and O50. That charge's energies and levels are those of the open vacancy with the passivant beside it. Bare: In HSE06's charge +2 every held start rebonded, so that the defect left the site at which it was made, or spread into the glass. A level to a charge that stayed includes that rearrangement, which needn't be undone when the carrier returns. Bare: In r²SCAN charge +1 lies 1.33 eV lower, by its relaxation alone, once the defect has moved to a site nearby, which isn't counted here. With the passivant: In HSE06's charge +4 every held start rebonded, so that the defect left the site at which it was made, or spread into the glass. A level to a charge that stayed includes that rearrangement, which needn't be undone when the carrier returns. With the passivant: In r²SCAN charge +3 lies 1.56 eV lower, by its relaxation alone, once the defect has moved to a site nearby, which isn't counted here. With the passivant: In r²SCAN charge +2 lies 0.83 eV lower, by its relaxation alone, once the defect has moved to a site nearby, which isn't counted here.", "HSE06": 0.16, "HISS": -0.2, "r²SCAN": 0.77}, {"member": "100%: a vacancy of O, with amorphous ZrO₂", "note": "At mid-gap HSE06 has the charge +2 when bare, and +4 with the passivant. In HSE06's charge +4 the passivant has left the vacancy's neighbours, and bonds only to O116 and O243. The vacancy has itself moved or spread, so that charge's energies and levels include a rearrangement, which the bare defect's may lack. In HSE06's charge +3 the passivant has left the vacancy's neighbours, and bonds only to O116 and O243. The vacancy has itself moved or spread, so that charge's energies and levels include a rearrangement, which the bare defect's may lack. Bare: In HSE06's charge +2 and +1 every held start rebonded, so that the defect left the site at which it was made, or spread into the glass. A level to a charge that stayed includes that rearrangement, which needn't be undone when the carrier returns. Bare: In r²SCAN charge 0 lies 0.98 eV lower, by its relaxation alone, once the defect has moved to a site nearby, which isn't counted here. Bare: In charge −2 the atoms ended in different forms in HSE06 and r²SCAN, so part of their difference is one of structure. With the passivant: In HSE06's charge +4 and +3 every held start rebonded, so that the defect left the site at which it was made, or spread into the glass. A level to a charge that stayed includes that rearrangement, which needn't be undone when the carrier returns. With the passivant: In r²SCAN charge +2 lies 0.75 eV lower, by its relaxation alone, once the defect has moved to a site nearby, which isn't counted here.", "HSE06": -0.48, "HISS": -0.84, "r²SCAN": 0.1}], "agreement": {"margin": 0.05, "all methods": {"on_each_member's_sign": {"agree": 0, "disagree": 2}, "on_each_pair's_order": {"agree": 1, "disagree": 0}}, "HISS against HSE06": {"on_each_member's_sign": {"agree": 1, "disagree": 1}, "on_each_pair's_order": {"agree": 1, "disagree": 0}, "mean_difference": -0.36, "mean_absolute_difference_as_percent_of_the_mean_size": 112.5, "mean_absolute_difference_in_changes_between_members_as_percent_of_their_mean_size": 0.0}, "r²SCAN against HSE06": {"on_each_member's_sign": {"agree": 1, "disagree": 1}, "on_each_pair's_order": {"agree": 1, "disagree": 0}, "mean_difference": 0.595, "mean_absolute_difference_as_percent_of_the_mean_size": 185.9, "mean_absolute_difference_in_changes_between_members_as_percent_of_their_mean_size": 4.7}}}, {"quantity": "the level +4/+3 with the passivant, in eV over the valence edge of the material that each member names", "methods_and_checks": [{"for": ["0%: a vacancy of O, with amorphous HfO₂"], "about": "Plane-wave PAW DFT, with waves that fade out about a cutoff of 510 eV and end at 561, the one k-point (¼, ¼, ¼) and 0.01 eV of Gaussian smearing. The meta-GGA r²SCAN and the screened hybrid HSE06 each relaxed all the atoms, at a fixed lattice. The learned potential PET-MAD proposed the forms. Each defect is in its lowest held charge, and a group such as OH is whole unless a note says otherwise. A layer's band edges are calculated apart, in the same functional on a k-mesh, and lined up by the potential at its inner atoms. They are the bulk material's, and lack a thin layer's confinement, though a monolayer's are those of the lone sheet. A crystal's have r²SCAN's shift from spin–orbit coupling, which nothing else has, and a glass's lie in the tails of its bands. Against 10 measured activation energies of H₂'s reaction with dangling bonds and of the H's loss, with zero-point terms, HSE06 was 0.35 eV off on average (16% of their size). That missed our marks, but beat predicting no change between like cases. The others' mean misses were: HISS 0.36 eV (17%), r²SCAN 0.39 eV (18%). At the Si and Ge of a channel, its barriers counted from H₂ in the gas were on average 0.33 eV too low (21%), and its energies to free an H atom 0.48 eV too high (18%). Some of the measured barriers count from H₂ dissolved in the oxide, which could move that first error by 0.1 eV (6%) either way. Those are all in Si, SiGe, SiC or SiO₂, and no other material's, passivant's or step's energy was checked. r²SCAN's anharmonic X–H stretches were on average 2.6% from 12 measured ones, some of them on free surfaces. That failed our check, as it did no better between like cases than predicting no change. Against 10 measured levels of dangling bonds at Si and SiC under SiO₂, HSE06 was 0.58 eV off on average (28% of the gap). That failed our check, as it did no better between like cases than predicting no change. On Si its +1/0 levels were on average 0.31 eV too low (28%), and its 0/−1 levels 0.13 eV too high (12%). On SiC those of a C adatom over a second-layer C, which may not be the measured centre, were 2.01 eV too high (62%). Against 46 measured levels of main-group defects in bulk crystals, placed in the middle of such stacks' channels, HSE06 gave a value for 43, and was 0.13 eV off on average (7% of the gap). That missed our marks, but beat predicting no change between like cases. Against 24 measured levels of transition metals placed likewise, HSE06 was 0.18 eV off on average (13% of the gap). That passed our check. Against 9 measured levels in insulators, which are less surely assigned, HSE06 gave a value for 7, and was 0.54 eV off on average (8% of the insulator's calculated gap), mostly too low. That missed our marks, but beat predicting no change between like cases. Against 36 measured valence offsets at insulators, HSE06 was 0.73 eV off on average (36% of their size), mostly too low. That missed our marks, but beat predicting no change between like cases. HSE06's isotropic hyperfine couplings were a median of 22% from 9 measured ones. That missed our marks, but beat predicting no change between like cases. For amorphous HfO₂ on amorphous Al₂O₃, the HSE06 barrier for electrons from amorphous HfO₂ into amorphous Al₂O₃, as a mean over its interfaces, is 0.35 eV (126%) under the difference of their measured barriers on Si, and has the opposite sign, so which side's band edge is the higher is probably wrong here."}, {"for": ["100%: a vacancy of O, with amorphous ZrO₂"], "about": "Plane-wave PAW DFT, with waves that fade out about a cutoff of 510 eV and end at 561, the one k-point (¼, ¼, ¼) and 0.01 eV of Gaussian smearing. The meta-GGA r²SCAN and the screened hybrid HSE06 each relaxed all the atoms, at a fixed lattice. The learned potential PET-MAD proposed the forms. Each defect is in its lowest held charge, and a group such as OH is whole unless a note says otherwise. A layer's band edges are calculated apart, in the same functional on a k-mesh, and lined up by the potential at its inner atoms. They are the bulk material's, and lack a thin layer's confinement, though a monolayer's are those of the lone sheet. A crystal's have r²SCAN's shift from spin–orbit coupling, which nothing else has, and a glass's lie in the tails of its bands. Against 10 measured activation energies of H₂'s reaction with dangling bonds and of the H's loss, with zero-point terms, HSE06 was 0.35 eV off on average (16% of their size). That missed our marks, but beat predicting no change between like cases. The others' mean misses were: HISS 0.36 eV (17%), r²SCAN 0.39 eV (18%). At the Si and Ge of a channel, its barriers counted from H₂ in the gas were on average 0.33 eV too low (21%), and its energies to free an H atom 0.48 eV too high (18%). Some of the measured barriers count from H₂ dissolved in the oxide, which could move that first error by 0.1 eV (6%) either way. Those are all in Si, SiGe, SiC or SiO₂, and no other material's, passivant's or step's energy was checked. r²SCAN's anharmonic X–H stretches were on average 2.6% from 12 measured ones, some of them on free surfaces. That failed our check, as it did no better between like cases than predicting no change. Against 10 measured levels of dangling bonds at Si and SiC under SiO₂, HSE06 was 0.58 eV off on average (28% of the gap). That failed our check, as it did no better between like cases than predicting no change. On Si its +1/0 levels were on average 0.31 eV too low (28%), and its 0/−1 levels 0.13 eV too high (12%). On SiC those of a C adatom over a second-layer C, which may not be the measured centre, were 2.01 eV too high (62%). Against 46 measured levels of main-group defects in bulk crystals, placed in the middle of such stacks' channels, HSE06 gave a value for 43, and was 0.13 eV off on average (7% of the gap). That missed our marks, but beat predicting no change between like cases. Against 24 measured levels of transition metals placed likewise, HSE06 was 0.18 eV off on average (13% of the gap). That passed our check. Against 9 measured levels in insulators, which are less surely assigned, HSE06 gave a value for 7, and was 0.54 eV off on average (8% of the insulator's calculated gap), mostly too low. That missed our marks, but beat predicting no change between like cases. Against 36 measured valence offsets at insulators, HSE06 was 0.73 eV off on average (36% of their size), mostly too low. That missed our marks, but beat predicting no change between like cases. HSE06's isotropic hyperfine couplings were a median of 22% from 9 measured ones. That missed our marks, but beat predicting no change between like cases."}], "members": [{"member": "0%: a vacancy of O, with amorphous HfO₂", "note": "In HSE06 these two charges are never the lowest together. In HSE06's charge +4 the passivant has left the vacancy's neighbours, and bonds only to O116 and O243. The vacancy has itself moved or spread, so that charge's energies and levels include a rearrangement, which the bare defect's may lack. In HSE06's charge +3 the passivant has left the vacancy's neighbours, and bonds only to O201 and O50. That charge's energies and levels are those of the open vacancy with the passivant beside it. Bare: In HSE06's charge +2 every held start rebonded, so that the defect left the site at which it was made, or spread into the glass. A level to a charge that stayed includes that rearrangement, which needn't be undone when the carrier returns. Bare: In r²SCAN charge +1 lies 1.33 eV lower, by its relaxation alone, once the defect has moved to a site nearby, which isn't counted here. With the passivant: In HSE06's charge +4 every held start rebonded, so that the defect left the site at which it was made, or spread into the glass. A level to a charge that stayed includes that rearrangement, which needn't be undone when the carrier returns. With the passivant: In r²SCAN charge +3 lies 1.56 eV lower, by its relaxation alone, once the defect has moved to a site nearby, which isn't counted here. With the passivant: In r²SCAN charge +2 lies 0.83 eV lower, by its relaxation alone, once the defect has moved to a site nearby, which isn't counted here.", "HSE06": 5.97, "HISS": 6.62, "TASK": 6.12, "r²SCAN": 5.1}, {"member": "100%: a vacancy of O, with amorphous ZrO₂", "note": "In HSE06 these two charges are never the lowest together. In HSE06's charge +4 the passivant has left the vacancy's neighbours, and bonds only to O116 and O243. The vacancy has itself moved or spread, so that charge's energies and levels include a rearrangement, which the bare defect's may lack. In HSE06's charge +3 the passivant has left the vacancy's neighbours, and bonds only to O116 and O243. The vacancy has itself moved or spread, so that charge's energies and levels include a rearrangement, which the bare defect's may lack. Bare: In HSE06's charge +2 and +1 every held start rebonded, so that the defect left the site at which it was made, or spread into the glass. A level to a charge that stayed includes that rearrangement, which needn't be undone when the carrier returns. Bare: In r²SCAN charge 0 lies 0.98 eV lower, by its relaxation alone, once the defect has moved to a site nearby, which isn't counted here. Bare: In charge −2 the atoms ended in different forms in HSE06 and r²SCAN, so part of their difference is one of structure. With the passivant: In HSE06's charge +4 and +3 every held start rebonded, so that the defect left the site at which it was made, or spread into the glass. A level to a charge that stayed includes that rearrangement, which needn't be undone when the carrier returns. With the passivant: In r²SCAN charge +2 lies 0.75 eV lower, by its relaxation alone, once the defect has moved to a site nearby, which isn't counted here.", "HSE06": 4.0, "HISS": 4.59, "TASK": 3.59, "r²SCAN": 3.2}], "agreement": {"margin": 0.05, "HISS against HSE06": {"on_each_member's_sign": {"agree": 2, "disagree": 0}, "on_each_pair's_order": {"agree": 1, "disagree": 0}, "mean_difference": 0.62, "mean_absolute_difference_as_percent_of_the_mean_size": 12.4, "mean_absolute_difference_in_changes_between_members_as_percent_of_their_mean_size": 3.0}, "TASK against HSE06": {"on_each_member's_sign": {"agree": 2, "disagree": 0}, "on_each_pair's_order": {"agree": 1, "disagree": 0}, "mean_difference": -0.13, "mean_absolute_difference_as_percent_of_the_mean_size": 5.6, "mean_absolute_difference_in_changes_between_members_as_percent_of_their_mean_size": 28.4}, "r²SCAN against HSE06": {"on_each_member's_sign": {"agree": 2, "disagree": 0}, "on_each_pair's_order": {"agree": 1, "disagree": 0}, "mean_difference": -0.835, "mean_absolute_difference_as_percent_of_the_mean_size": 16.8, "mean_absolute_difference_in_changes_between_members_as_percent_of_their_mean_size": 3.6}}}, {"quantity": "the level +4/+2 with the passivant, in eV over the valence edge of the material that each member names", "methods_and_checks": [{"for": ["0%: a vacancy of O, with amorphous HfO₂"], "about": "Plane-wave PAW DFT, with waves that fade out about a cutoff of 510 eV and end at 561, the one k-point (¼, ¼, ¼) and 0.01 eV of Gaussian smearing. The meta-GGA r²SCAN and the screened hybrid HSE06 each relaxed all the atoms, at a fixed lattice. The learned potential PET-MAD proposed the forms. Each defect is in its lowest held charge, and a group such as OH is whole unless a note says otherwise. A layer's band edges are calculated apart, in the same functional on a k-mesh, and lined up by the potential at its inner atoms. They are the bulk material's, and lack a thin layer's confinement, though a monolayer's are those of the lone sheet. A crystal's have r²SCAN's shift from spin–orbit coupling, which nothing else has, and a glass's lie in the tails of its bands. Against 10 measured activation energies of H₂'s reaction with dangling bonds and of the H's loss, with zero-point terms, HSE06 was 0.35 eV off on average (16% of their size). That missed our marks, but beat predicting no change between like cases. The others' mean misses were: HISS 0.36 eV (17%), r²SCAN 0.39 eV (18%). At the Si and Ge of a channel, its barriers counted from H₂ in the gas were on average 0.33 eV too low (21%), and its energies to free an H atom 0.48 eV too high (18%). Some of the measured barriers count from H₂ dissolved in the oxide, which could move that first error by 0.1 eV (6%) either way. Those are all in Si, SiGe, SiC or SiO₂, and no other material's, passivant's or step's energy was checked. r²SCAN's anharmonic X–H stretches were on average 2.6% from 12 measured ones, some of them on free surfaces. That failed our check, as it did no better between like cases than predicting no change. Against 10 measured levels of dangling bonds at Si and SiC under SiO₂, HSE06 was 0.58 eV off on average (28% of the gap). That failed our check, as it did no better between like cases than predicting no change. On Si its +1/0 levels were on average 0.31 eV too low (28%), and its 0/−1 levels 0.13 eV too high (12%). On SiC those of a C adatom over a second-layer C, which may not be the measured centre, were 2.01 eV too high (62%). Against 46 measured levels of main-group defects in bulk crystals, placed in the middle of such stacks' channels, HSE06 gave a value for 43, and was 0.13 eV off on average (7% of the gap). That missed our marks, but beat predicting no change between like cases. Against 24 measured levels of transition metals placed likewise, HSE06 was 0.18 eV off on average (13% of the gap). That passed our check. Against 9 measured levels in insulators, which are less surely assigned, HSE06 gave a value for 7, and was 0.54 eV off on average (8% of the insulator's calculated gap), mostly too low. That missed our marks, but beat predicting no change between like cases. Against 36 measured valence offsets at insulators, HSE06 was 0.73 eV off on average (36% of their size), mostly too low. That missed our marks, but beat predicting no change between like cases. HSE06's isotropic hyperfine couplings were a median of 22% from 9 measured ones. That missed our marks, but beat predicting no change between like cases. For amorphous HfO₂ on amorphous Al₂O₃, the HSE06 barrier for electrons from amorphous HfO₂ into amorphous Al₂O₃, as a mean over its interfaces, is 0.35 eV (126%) under the difference of their measured barriers on Si, and has the opposite sign, so which side's band edge is the higher is probably wrong here."}, {"for": ["100%: a vacancy of O, with amorphous ZrO₂"], "about": "Plane-wave PAW DFT, with waves that fade out about a cutoff of 510 eV and end at 561, the one k-point (¼, ¼, ¼) and 0.01 eV of Gaussian smearing. The meta-GGA r²SCAN and the screened hybrid HSE06 each relaxed all the atoms, at a fixed lattice. The learned potential PET-MAD proposed the forms. Each defect is in its lowest held charge, and a group such as OH is whole unless a note says otherwise. A layer's band edges are calculated apart, in the same functional on a k-mesh, and lined up by the potential at its inner atoms. They are the bulk material's, and lack a thin layer's confinement, though a monolayer's are those of the lone sheet. A crystal's have r²SCAN's shift from spin–orbit coupling, which nothing else has, and a glass's lie in the tails of its bands. Against 10 measured activation energies of H₂'s reaction with dangling bonds and of the H's loss, with zero-point terms, HSE06 was 0.35 eV off on average (16% of their size). That missed our marks, but beat predicting no change between like cases. The others' mean misses were: HISS 0.36 eV (17%), r²SCAN 0.39 eV (18%). At the Si and Ge of a channel, its barriers counted from H₂ in the gas were on average 0.33 eV too low (21%), and its energies to free an H atom 0.48 eV too high (18%). Some of the measured barriers count from H₂ dissolved in the oxide, which could move that first error by 0.1 eV (6%) either way. Those are all in Si, SiGe, SiC or SiO₂, and no other material's, passivant's or step's energy was checked. r²SCAN's anharmonic X–H stretches were on average 2.6% from 12 measured ones, some of them on free surfaces. That failed our check, as it did no better between like cases than predicting no change. Against 10 measured levels of dangling bonds at Si and SiC under SiO₂, HSE06 was 0.58 eV off on average (28% of the gap). That failed our check, as it did no better between like cases than predicting no change. On Si its +1/0 levels were on average 0.31 eV too low (28%), and its 0/−1 levels 0.13 eV too high (12%). On SiC those of a C adatom over a second-layer C, which may not be the measured centre, were 2.01 eV too high (62%). Against 46 measured levels of main-group defects in bulk crystals, placed in the middle of such stacks' channels, HSE06 gave a value for 43, and was 0.13 eV off on average (7% of the gap). That missed our marks, but beat predicting no change between like cases. Against 24 measured levels of transition metals placed likewise, HSE06 was 0.18 eV off on average (13% of the gap). That passed our check. Against 9 measured levels in insulators, which are less surely assigned, HSE06 gave a value for 7, and was 0.54 eV off on average (8% of the insulator's calculated gap), mostly too low. That missed our marks, but beat predicting no change between like cases. Against 36 measured valence offsets at insulators, HSE06 was 0.73 eV off on average (36% of their size), mostly too low. That missed our marks, but beat predicting no change between like cases. HSE06's isotropic hyperfine couplings were a median of 22% from 9 measured ones. That missed our marks, but beat predicting no change between like cases."}], "members": [{"member": "0%: a vacancy of O, with amorphous HfO₂", "note": "In HSE06's charge +4 the passivant has left the vacancy's neighbours, and bonds only to O116 and O243. The vacancy has itself moved or spread, so that charge's energies and levels include a rearrangement, which the bare defect's may lack. In HSE06's charge +3 the passivant has left the vacancy's neighbours, and bonds only to O201 and O50. That charge's energies and levels are those of the open vacancy with the passivant beside it. Bare: In HSE06's charge +2 every held start rebonded, so that the defect left the site at which it was made, or spread into the glass. A level to a charge that stayed includes that rearrangement, which needn't be undone when the carrier returns. Bare: In r²SCAN charge +1 lies 1.33 eV lower, by its relaxation alone, once the defect has moved to a site nearby, which isn't counted here. With the passivant: In HSE06's charge +4 every held start rebonded, so that the defect left the site at which it was made, or spread into the glass. A level to a charge that stayed includes that rearrangement, which needn't be undone when the carrier returns. With the passivant: In r²SCAN charge +3 lies 1.56 eV lower, by its relaxation alone, once the defect has moved to a site nearby, which isn't counted here. With the passivant: In r²SCAN charge +2 lies 0.83 eV lower, by its relaxation alone, once the defect has moved to a site nearby, which isn't counted here.", "HSE06": 3.33, "HISS": 3.89, "TASK": 2.75, "r²SCAN": 2.48}, {"member": "100%: a vacancy of O, with amorphous ZrO₂", "note": "In HSE06's charge +4 the passivant has left the vacancy's neighbours, and bonds only to O116 and O243. The vacancy has itself moved or spread, so that charge's energies and levels include a rearrangement, which the bare defect's may lack. In HSE06's charge +3 the passivant has left the vacancy's neighbours, and bonds only to O116 and O243. The vacancy has itself moved or spread, so that charge's energies and levels include a rearrangement, which the bare defect's may lack. Bare: In HSE06's charge +2 and +1 every held start rebonded, so that the defect left the site at which it was made, or spread into the glass. A level to a charge that stayed includes that rearrangement, which needn't be undone when the carrier returns. Bare: In r²SCAN charge 0 lies 0.98 eV lower, by its relaxation alone, once the defect has moved to a site nearby, which isn't counted here. Bare: In charge −2 the atoms ended in different forms in HSE06 and r²SCAN, so part of their difference is one of structure. With the passivant: In HSE06's charge +4 and +3 every held start rebonded, so that the defect left the site at which it was made, or spread into the glass. A level to a charge that stayed includes that rearrangement, which needn't be undone when the carrier returns. With the passivant: In r²SCAN charge +2 lies 0.75 eV lower, by its relaxation alone, once the defect has moved to a site nearby, which isn't counted here.", "HSE06": 3.41, "HISS": 3.94, "TASK": 3.01, "r²SCAN": 2.68}], "agreement": {"margin": 0.05, "HISS against HSE06": {"on_each_member's_sign": {"agree": 2, "disagree": 0}, "on_each_pair's_order": {"agree": 0, "disagree": 0, "too_close_to_tell": 1}, "mean_difference": 0.545, "mean_absolute_difference_as_percent_of_the_mean_size": 16.2, "mean_absolute_difference_in_changes_between_members_as_percent_of_their_mean_size": 37.5}, "TASK against HSE06": {"on_each_member's_sign": {"agree": 2, "disagree": 0}, "on_each_pair's_order": {"agree": 1, "disagree": 0}, "mean_difference": -0.49, "mean_absolute_difference_as_percent_of_the_mean_size": 14.5, "mean_absolute_difference_in_changes_between_members_as_percent_of_their_mean_size": 225.0}, "r²SCAN against HSE06": {"on_each_member's_sign": {"agree": 2, "disagree": 0}, "on_each_pair's_order": {"agree": 1, "disagree": 0}, "mean_difference": -0.79, "mean_absolute_difference_as_percent_of_the_mean_size": 23.4, "mean_absolute_difference_in_changes_between_members_as_percent_of_their_mean_size": 150.0}}}, {"quantity": "the level +3/+2 with the passivant, in eV over the valence edge of the material that each member names", "methods_and_checks": [{"for": ["0%: a vacancy of O, with amorphous HfO₂"], "about": "Plane-wave PAW DFT, with waves that fade out about a cutoff of 510 eV and end at 561, the one k-point (¼, ¼, ¼) and 0.01 eV of Gaussian smearing. The meta-GGA r²SCAN and the screened hybrid HSE06 each relaxed all the atoms, at a fixed lattice. The learned potential PET-MAD proposed the forms. Each defect is in its lowest held charge, and a group such as OH is whole unless a note says otherwise. A layer's band edges are calculated apart, in the same functional on a k-mesh, and lined up by the potential at its inner atoms. They are the bulk material's, and lack a thin layer's confinement, though a monolayer's are those of the lone sheet. A crystal's have r²SCAN's shift from spin–orbit coupling, which nothing else has, and a glass's lie in the tails of its bands. Against 10 measured activation energies of H₂'s reaction with dangling bonds and of the H's loss, with zero-point terms, HSE06 was 0.35 eV off on average (16% of their size). That missed our marks, but beat predicting no change between like cases. The others' mean misses were: HISS 0.36 eV (17%), r²SCAN 0.39 eV (18%). At the Si and Ge of a channel, its barriers counted from H₂ in the gas were on average 0.33 eV too low (21%), and its energies to free an H atom 0.48 eV too high (18%). Some of the measured barriers count from H₂ dissolved in the oxide, which could move that first error by 0.1 eV (6%) either way. Those are all in Si, SiGe, SiC or SiO₂, and no other material's, passivant's or step's energy was checked. r²SCAN's anharmonic X–H stretches were on average 2.6% from 12 measured ones, some of them on free surfaces. That failed our check, as it did no better between like cases than predicting no change. Against 10 measured levels of dangling bonds at Si and SiC under SiO₂, HSE06 was 0.58 eV off on average (28% of the gap). That failed our check, as it did no better between like cases than predicting no change. On Si its +1/0 levels were on average 0.31 eV too low (28%), and its 0/−1 levels 0.13 eV too high (12%). On SiC those of a C adatom over a second-layer C, which may not be the measured centre, were 2.01 eV too high (62%). Against 46 measured levels of main-group defects in bulk crystals, placed in the middle of such stacks' channels, HSE06 gave a value for 43, and was 0.13 eV off on average (7% of the gap). That missed our marks, but beat predicting no change between like cases. Against 24 measured levels of transition metals placed likewise, HSE06 was 0.18 eV off on average (13% of the gap). That passed our check. Against 9 measured levels in insulators, which are less surely assigned, HSE06 gave a value for 7, and was 0.54 eV off on average (8% of the insulator's calculated gap), mostly too low. That missed our marks, but beat predicting no change between like cases. Against 36 measured valence offsets at insulators, HSE06 was 0.73 eV off on average (36% of their size), mostly too low. That missed our marks, but beat predicting no change between like cases. HSE06's isotropic hyperfine couplings were a median of 22% from 9 measured ones. That missed our marks, but beat predicting no change between like cases. For amorphous HfO₂ on amorphous Al₂O₃, the HSE06 barrier for electrons from amorphous HfO₂ into amorphous Al₂O₃, as a mean over its interfaces, is 0.35 eV (126%) under the difference of their measured barriers on Si, and has the opposite sign, so which side's band edge is the higher is probably wrong here."}, {"for": ["100%: a vacancy of O, with amorphous ZrO₂"], "about": "Plane-wave PAW DFT, with waves that fade out about a cutoff of 510 eV and end at 561, the one k-point (¼, ¼, ¼) and 0.01 eV of Gaussian smearing. The meta-GGA r²SCAN and the screened hybrid HSE06 each relaxed all the atoms, at a fixed lattice. The learned potential PET-MAD proposed the forms. Each defect is in its lowest held charge, and a group such as OH is whole unless a note says otherwise. A layer's band edges are calculated apart, in the same functional on a k-mesh, and lined up by the potential at its inner atoms. They are the bulk material's, and lack a thin layer's confinement, though a monolayer's are those of the lone sheet. A crystal's have r²SCAN's shift from spin–orbit coupling, which nothing else has, and a glass's lie in the tails of its bands. Against 10 measured activation energies of H₂'s reaction with dangling bonds and of the H's loss, with zero-point terms, HSE06 was 0.35 eV off on average (16% of their size). That missed our marks, but beat predicting no change between like cases. The others' mean misses were: HISS 0.36 eV (17%), r²SCAN 0.39 eV (18%). At the Si and Ge of a channel, its barriers counted from H₂ in the gas were on average 0.33 eV too low (21%), and its energies to free an H atom 0.48 eV too high (18%). Some of the measured barriers count from H₂ dissolved in the oxide, which could move that first error by 0.1 eV (6%) either way. Those are all in Si, SiGe, SiC or SiO₂, and no other material's, passivant's or step's energy was checked. r²SCAN's anharmonic X–H stretches were on average 2.6% from 12 measured ones, some of them on free surfaces. That failed our check, as it did no better between like cases than predicting no change. Against 10 measured levels of dangling bonds at Si and SiC under SiO₂, HSE06 was 0.58 eV off on average (28% of the gap). That failed our check, as it did no better between like cases than predicting no change. On Si its +1/0 levels were on average 0.31 eV too low (28%), and its 0/−1 levels 0.13 eV too high (12%). On SiC those of a C adatom over a second-layer C, which may not be the measured centre, were 2.01 eV too high (62%). Against 46 measured levels of main-group defects in bulk crystals, placed in the middle of such stacks' channels, HSE06 gave a value for 43, and was 0.13 eV off on average (7% of the gap). That missed our marks, but beat predicting no change between like cases. Against 24 measured levels of transition metals placed likewise, HSE06 was 0.18 eV off on average (13% of the gap). That passed our check. Against 9 measured levels in insulators, which are less surely assigned, HSE06 gave a value for 7, and was 0.54 eV off on average (8% of the insulator's calculated gap), mostly too low. That missed our marks, but beat predicting no change between like cases. Against 36 measured valence offsets at insulators, HSE06 was 0.73 eV off on average (36% of their size), mostly too low. That missed our marks, but beat predicting no change between like cases. HSE06's isotropic hyperfine couplings were a median of 22% from 9 measured ones. That missed our marks, but beat predicting no change between like cases."}], "members": [{"member": "0%: a vacancy of O, with amorphous HfO₂", "note": "In HSE06 these two charges are never the lowest together. In HSE06's charge +4 the passivant has left the vacancy's neighbours, and bonds only to O116 and O243. The vacancy has itself moved or spread, so that charge's energies and levels include a rearrangement, which the bare defect's may lack. In HSE06's charge +3 the passivant has left the vacancy's neighbours, and bonds only to O201 and O50. That charge's energies and levels are those of the open vacancy with the passivant beside it. Bare: In HSE06's charge +2 every held start rebonded, so that the defect left the site at which it was made, or spread into the glass. A level to a charge that stayed includes that rearrangement, which needn't be undone when the carrier returns. Bare: In r²SCAN charge +1 lies 1.33 eV lower, by its relaxation alone, once the defect has moved to a site nearby, which isn't counted here. With the passivant: In HSE06's charge +4 every held start rebonded, so that the defect left the site at which it was made, or spread into the glass. A level to a charge that stayed includes that rearrangement, which needn't be undone when the carrier returns. With the passivant: In r²SCAN charge +3 lies 1.56 eV lower, by its relaxation alone, once the defect has moved to a site nearby, which isn't counted here. With the passivant: In r²SCAN charge +2 lies 0.83 eV lower, by its relaxation alone, once the defect has moved to a site nearby, which isn't counted here.", "HSE06": 0.69, "HISS": 1.16, "TASK": -0.62, "r²SCAN": -0.14}, {"member": "100%: a vacancy of O, with amorphous ZrO₂", "note": "In HSE06 these two charges are never the lowest together. In HSE06's charge +4 the passivant has left the vacancy's neighbours, and bonds only to O116 and O243. The vacancy has itself moved or spread, so that charge's energies and levels include a rearrangement, which the bare defect's may lack. In HSE06's charge +3 the passivant has left the vacancy's neighbours, and bonds only to O116 and O243. The vacancy has itself moved or spread, so that charge's energies and levels include a rearrangement, which the bare defect's may lack. Bare: In HSE06's charge +2 and +1 every held start rebonded, so that the defect left the site at which it was made, or spread into the glass. A level to a charge that stayed includes that rearrangement, which needn't be undone when the carrier returns. Bare: In r²SCAN charge 0 lies 0.98 eV lower, by its relaxation alone, once the defect has moved to a site nearby, which isn't counted here. Bare: In charge −2 the atoms ended in different forms in HSE06 and r²SCAN, so part of their difference is one of structure. With the passivant: In HSE06's charge +4 and +3 every held start rebonded, so that the defect left the site at which it was made, or spread into the glass. A level to a charge that stayed includes that rearrangement, which needn't be undone when the carrier returns. With the passivant: In r²SCAN charge +2 lies 0.75 eV lower, by its relaxation alone, once the defect has moved to a site nearby, which isn't counted here.", "HSE06": 2.82, "HISS": 3.28, "TASK": 2.42, "r²SCAN": 2.15}], "agreement": {"margin": 0.05, "HISS against HSE06": {"on_each_member's_sign": {"agree": 2, "disagree": 0}, "on_each_pair's_order": {"agree": 1, "disagree": 0}, "mean_difference": 0.465, "mean_absolute_difference_as_percent_of_the_mean_size": 26.5, "mean_absolute_difference_in_changes_between_members_as_percent_of_their_mean_size": 0.5}, "TASK against HSE06": {"on_each_member's_sign": {"agree": 1, "disagree": 1}, "on_each_pair's_order": {"agree": 1, "disagree": 0}, "mean_difference": -0.855, "mean_absolute_difference_as_percent_of_the_mean_size": 48.7, "mean_absolute_difference_in_changes_between_members_as_percent_of_their_mean_size": 42.7}, "r²SCAN against HSE06": {"on_each_member's_sign": {"agree": 1, "disagree": 1}, "on_each_pair's_order": {"agree": 1, "disagree": 0}, "mean_difference": -0.75, "mean_absolute_difference_as_percent_of_the_mean_size": 42.7, "mean_absolute_difference_in_changes_between_members_as_percent_of_their_mean_size": 7.5}}}, {"quantity": "the level +2/+1 with the passivant, in eV over the valence edge of the material that each member names", "methods_and_checks": [{"for": ["0%: a vacancy of O, with amorphous HfO₂"], "about": "Plane-wave PAW DFT, with waves that fade out about a cutoff of 510 eV and end at 561, the one k-point (¼, ¼, ¼) and 0.01 eV of Gaussian smearing. The meta-GGA r²SCAN and the screened hybrid HSE06 each relaxed all the atoms, at a fixed lattice. The learned potential PET-MAD proposed the forms. Each defect is in its lowest held charge, and a group such as OH is whole unless a note says otherwise. A layer's band edges are calculated apart, in the same functional on a k-mesh, and lined up by the potential at its inner atoms. They are the bulk material's, and lack a thin layer's confinement, though a monolayer's are those of the lone sheet. A crystal's have r²SCAN's shift from spin–orbit coupling, which nothing else has, and a glass's lie in the tails of its bands. Against 10 measured activation energies of H₂'s reaction with dangling bonds and of the H's loss, with zero-point terms, HSE06 was 0.35 eV off on average (16% of their size). That missed our marks, but beat predicting no change between like cases. The others' mean misses were: HISS 0.36 eV (17%), r²SCAN 0.39 eV (18%). At the Si and Ge of a channel, its barriers counted from H₂ in the gas were on average 0.33 eV too low (21%), and its energies to free an H atom 0.48 eV too high (18%). Some of the measured barriers count from H₂ dissolved in the oxide, which could move that first error by 0.1 eV (6%) either way. Those are all in Si, SiGe, SiC or SiO₂, and no other material's, passivant's or step's energy was checked. r²SCAN's anharmonic X–H stretches were on average 2.6% from 12 measured ones, some of them on free surfaces. That failed our check, as it did no better between like cases than predicting no change. Against 10 measured levels of dangling bonds at Si and SiC under SiO₂, HSE06 was 0.58 eV off on average (28% of the gap). That failed our check, as it did no better between like cases than predicting no change. On Si its +1/0 levels were on average 0.31 eV too low (28%), and its 0/−1 levels 0.13 eV too high (12%). On SiC those of a C adatom over a second-layer C, which may not be the measured centre, were 2.01 eV too high (62%). Against 46 measured levels of main-group defects in bulk crystals, placed in the middle of such stacks' channels, HSE06 gave a value for 43, and was 0.13 eV off on average (7% of the gap). That missed our marks, but beat predicting no change between like cases. Against 24 measured levels of transition metals placed likewise, HSE06 was 0.18 eV off on average (13% of the gap). That passed our check. Against 9 measured levels in insulators, which are less surely assigned, HSE06 gave a value for 7, and was 0.54 eV off on average (8% of the insulator's calculated gap), mostly too low. That missed our marks, but beat predicting no change between like cases. Against 36 measured valence offsets at insulators, HSE06 was 0.73 eV off on average (36% of their size), mostly too low. That missed our marks, but beat predicting no change between like cases. HSE06's isotropic hyperfine couplings were a median of 22% from 9 measured ones. That missed our marks, but beat predicting no change between like cases. For amorphous HfO₂ on amorphous Al₂O₃, the HSE06 barrier for electrons from amorphous HfO₂ into amorphous Al₂O₃, as a mean over its interfaces, is 0.35 eV (126%) under the difference of their measured barriers on Si, and has the opposite sign, so which side's band edge is the higher is probably wrong here."}, {"for": ["100%: a vacancy of O, with amorphous ZrO₂"], "about": "Plane-wave PAW DFT, with waves that fade out about a cutoff of 510 eV and end at 561, the one k-point (¼, ¼, ¼) and 0.01 eV of Gaussian smearing. The meta-GGA r²SCAN and the screened hybrid HSE06 each relaxed all the atoms, at a fixed lattice. The learned potential PET-MAD proposed the forms. Each defect is in its lowest held charge, and a group such as OH is whole unless a note says otherwise. A layer's band edges are calculated apart, in the same functional on a k-mesh, and lined up by the potential at its inner atoms. They are the bulk material's, and lack a thin layer's confinement, though a monolayer's are those of the lone sheet. A crystal's have r²SCAN's shift from spin–orbit coupling, which nothing else has, and a glass's lie in the tails of its bands. Against 10 measured activation energies of H₂'s reaction with dangling bonds and of the H's loss, with zero-point terms, HSE06 was 0.35 eV off on average (16% of their size). That missed our marks, but beat predicting no change between like cases. The others' mean misses were: HISS 0.36 eV (17%), r²SCAN 0.39 eV (18%). At the Si and Ge of a channel, its barriers counted from H₂ in the gas were on average 0.33 eV too low (21%), and its energies to free an H atom 0.48 eV too high (18%). Some of the measured barriers count from H₂ dissolved in the oxide, which could move that first error by 0.1 eV (6%) either way. Those are all in Si, SiGe, SiC or SiO₂, and no other material's, passivant's or step's energy was checked. r²SCAN's anharmonic X–H stretches were on average 2.6% from 12 measured ones, some of them on free surfaces. That failed our check, as it did no better between like cases than predicting no change. Against 10 measured levels of dangling bonds at Si and SiC under SiO₂, HSE06 was 0.58 eV off on average (28% of the gap). That failed our check, as it did no better between like cases than predicting no change. On Si its +1/0 levels were on average 0.31 eV too low (28%), and its 0/−1 levels 0.13 eV too high (12%). On SiC those of a C adatom over a second-layer C, which may not be the measured centre, were 2.01 eV too high (62%). Against 46 measured levels of main-group defects in bulk crystals, placed in the middle of such stacks' channels, HSE06 gave a value for 43, and was 0.13 eV off on average (7% of the gap). That missed our marks, but beat predicting no change between like cases. Against 24 measured levels of transition metals placed likewise, HSE06 was 0.18 eV off on average (13% of the gap). That passed our check. Against 9 measured levels in insulators, which are less surely assigned, HSE06 gave a value for 7, and was 0.54 eV off on average (8% of the insulator's calculated gap), mostly too low. That missed our marks, but beat predicting no change between like cases. Against 36 measured valence offsets at insulators, HSE06 was 0.73 eV off on average (36% of their size), mostly too low. That missed our marks, but beat predicting no change between like cases. HSE06's isotropic hyperfine couplings were a median of 22% from 9 measured ones. That missed our marks, but beat predicting no change between like cases."}], "members": [{"member": "0%: a vacancy of O, with amorphous HfO₂", "note": "In HSE06 these two charges are never the lowest together. In HSE06's charge +4 the passivant has left the vacancy's neighbours, and bonds only to O116 and O243. The vacancy has itself moved or spread, so that charge's energies and levels include a rearrangement, which the bare defect's may lack. In HSE06's charge +3 the passivant has left the vacancy's neighbours, and bonds only to O201 and O50. That charge's energies and levels are those of the open vacancy with the passivant beside it. Bare: In HSE06's charge +2 every held start rebonded, so that the defect left the site at which it was made, or spread into the glass. A level to a charge that stayed includes that rearrangement, which needn't be undone when the carrier returns. Bare: In r²SCAN charge +1 lies 1.33 eV lower, by its relaxation alone, once the defect has moved to a site nearby, which isn't counted here. With the passivant: In HSE06's charge +4 every held start rebonded, so that the defect left the site at which it was made, or spread into the glass. A level to a charge that stayed includes that rearrangement, which needn't be undone when the carrier returns. With the passivant: In r²SCAN charge +3 lies 1.56 eV lower, by its relaxation alone, once the defect has moved to a site nearby, which isn't counted here. With the passivant: In r²SCAN charge +2 lies 0.83 eV lower, by its relaxation alone, once the defect has moved to a site nearby, which isn't counted here.", "HSE06": 4.77, "HISS": 5.42, "TASK": 4.29, "r²SCAN": 3.94}, {"member": "100%: a vacancy of O, with amorphous ZrO₂", "note": "In HSE06 these two charges are never the lowest together. In HSE06's charge +4 the passivant has left the vacancy's neighbours, and bonds only to O116 and O243. The vacancy has itself moved or spread, so that charge's energies and levels include a rearrangement, which the bare defect's may lack. In HSE06's charge +3 the passivant has left the vacancy's neighbours, and bonds only to O116 and O243. The vacancy has itself moved or spread, so that charge's energies and levels include a rearrangement, which the bare defect's may lack. Bare: In HSE06's charge +2 and +1 every held start rebonded, so that the defect left the site at which it was made, or spread into the glass. A level to a charge that stayed includes that rearrangement, which needn't be undone when the carrier returns. Bare: In r²SCAN charge 0 lies 0.98 eV lower, by its relaxation alone, once the defect has moved to a site nearby, which isn't counted here. Bare: In charge −2 the atoms ended in different forms in HSE06 and r²SCAN, so part of their difference is one of structure. With the passivant: In HSE06's charge +4 and +3 every held start rebonded, so that the defect left the site at which it was made, or spread into the glass. A level to a charge that stayed includes that rearrangement, which needn't be undone when the carrier returns. With the passivant: In r²SCAN charge +2 lies 0.75 eV lower, by its relaxation alone, once the defect has moved to a site nearby, which isn't counted here.", "HSE06": 4.38, "HISS": 5.06, "TASK": 3.53, "r²SCAN": 3.42}], "agreement": {"margin": 0.05, "HISS against HSE06": {"on_each_member's_sign": {"agree": 2, "disagree": 0}, "on_each_pair's_order": {"agree": 1, "disagree": 0}, "mean_difference": 0.665, "mean_absolute_difference_as_percent_of_the_mean_size": 14.5, "mean_absolute_difference_in_changes_between_members_as_percent_of_their_mean_size": 7.7}, "TASK against HSE06": {"on_each_member's_sign": {"agree": 2, "disagree": 0}, "on_each_pair's_order": {"agree": 1, "disagree": 0}, "mean_difference": -0.665, "mean_absolute_difference_as_percent_of_the_mean_size": 14.5, "mean_absolute_difference_in_changes_between_members_as_percent_of_their_mean_size": 94.9}, "r²SCAN against HSE06": {"on_each_member's_sign": {"agree": 2, "disagree": 0}, "on_each_pair's_order": {"agree": 1, "disagree": 0}, "mean_difference": -0.895, "mean_absolute_difference_as_percent_of_the_mean_size": 19.6, "mean_absolute_difference_in_changes_between_members_as_percent_of_their_mean_size": 33.3}}}, {"quantity": "the level +2/0 with the passivant, in eV over the valence edge of the material that each member names", "methods_and_checks": [{"for": ["0%: a vacancy of O, with amorphous HfO₂"], "about": "Plane-wave PAW DFT, with waves that fade out about a cutoff of 510 eV and end at 561, the one k-point (¼, ¼, ¼) and 0.01 eV of Gaussian smearing. The meta-GGA r²SCAN and the screened hybrid HSE06 each relaxed all the atoms, at a fixed lattice. The learned potential PET-MAD proposed the forms. Each defect is in its lowest held charge, and a group such as OH is whole unless a note says otherwise. A layer's band edges are calculated apart, in the same functional on a k-mesh, and lined up by the potential at its inner atoms. They are the bulk material's, and lack a thin layer's confinement, though a monolayer's are those of the lone sheet. A crystal's have r²SCAN's shift from spin–orbit coupling, which nothing else has, and a glass's lie in the tails of its bands. Against 10 measured activation energies of H₂'s reaction with dangling bonds and of the H's loss, with zero-point terms, HSE06 was 0.35 eV off on average (16% of their size). That missed our marks, but beat predicting no change between like cases. The others' mean misses were: HISS 0.36 eV (17%), r²SCAN 0.39 eV (18%). At the Si and Ge of a channel, its barriers counted from H₂ in the gas were on average 0.33 eV too low (21%), and its energies to free an H atom 0.48 eV too high (18%). Some of the measured barriers count from H₂ dissolved in the oxide, which could move that first error by 0.1 eV (6%) either way. Those are all in Si, SiGe, SiC or SiO₂, and no other material's, passivant's or step's energy was checked. r²SCAN's anharmonic X–H stretches were on average 2.6% from 12 measured ones, some of them on free surfaces. That failed our check, as it did no better between like cases than predicting no change. Against 10 measured levels of dangling bonds at Si and SiC under SiO₂, HSE06 was 0.58 eV off on average (28% of the gap). That failed our check, as it did no better between like cases than predicting no change. On Si its +1/0 levels were on average 0.31 eV too low (28%), and its 0/−1 levels 0.13 eV too high (12%). On SiC those of a C adatom over a second-layer C, which may not be the measured centre, were 2.01 eV too high (62%). Against 46 measured levels of main-group defects in bulk crystals, placed in the middle of such stacks' channels, HSE06 gave a value for 43, and was 0.13 eV off on average (7% of the gap). That missed our marks, but beat predicting no change between like cases. Against 24 measured levels of transition metals placed likewise, HSE06 was 0.18 eV off on average (13% of the gap). That passed our check. Against 9 measured levels in insulators, which are less surely assigned, HSE06 gave a value for 7, and was 0.54 eV off on average (8% of the insulator's calculated gap), mostly too low. That missed our marks, but beat predicting no change between like cases. Against 36 measured valence offsets at insulators, HSE06 was 0.73 eV off on average (36% of their size), mostly too low. That missed our marks, but beat predicting no change between like cases. HSE06's isotropic hyperfine couplings were a median of 22% from 9 measured ones. That missed our marks, but beat predicting no change between like cases. For amorphous HfO₂ on amorphous Al₂O₃, the HSE06 barrier for electrons from amorphous HfO₂ into amorphous Al₂O₃, as a mean over its interfaces, is 0.35 eV (126%) under the difference of their measured barriers on Si, and has the opposite sign, so which side's band edge is the higher is probably wrong here."}, {"for": ["100%: a vacancy of O, with amorphous ZrO₂"], "about": "Plane-wave PAW DFT, with waves that fade out about a cutoff of 510 eV and end at 561, the one k-point (¼, ¼, ¼) and 0.01 eV of Gaussian smearing. The meta-GGA r²SCAN and the screened hybrid HSE06 each relaxed all the atoms, at a fixed lattice. The learned potential PET-MAD proposed the forms. Each defect is in its lowest held charge, and a group such as OH is whole unless a note says otherwise. A layer's band edges are calculated apart, in the same functional on a k-mesh, and lined up by the potential at its inner atoms. They are the bulk material's, and lack a thin layer's confinement, though a monolayer's are those of the lone sheet. A crystal's have r²SCAN's shift from spin–orbit coupling, which nothing else has, and a glass's lie in the tails of its bands. Against 10 measured activation energies of H₂'s reaction with dangling bonds and of the H's loss, with zero-point terms, HSE06 was 0.35 eV off on average (16% of their size). That missed our marks, but beat predicting no change between like cases. The others' mean misses were: HISS 0.36 eV (17%), r²SCAN 0.39 eV (18%). At the Si and Ge of a channel, its barriers counted from H₂ in the gas were on average 0.33 eV too low (21%), and its energies to free an H atom 0.48 eV too high (18%). Some of the measured barriers count from H₂ dissolved in the oxide, which could move that first error by 0.1 eV (6%) either way. Those are all in Si, SiGe, SiC or SiO₂, and no other material's, passivant's or step's energy was checked. r²SCAN's anharmonic X–H stretches were on average 2.6% from 12 measured ones, some of them on free surfaces. That failed our check, as it did no better between like cases than predicting no change. Against 10 measured levels of dangling bonds at Si and SiC under SiO₂, HSE06 was 0.58 eV off on average (28% of the gap). That failed our check, as it did no better between like cases than predicting no change. On Si its +1/0 levels were on average 0.31 eV too low (28%), and its 0/−1 levels 0.13 eV too high (12%). On SiC those of a C adatom over a second-layer C, which may not be the measured centre, were 2.01 eV too high (62%). Against 46 measured levels of main-group defects in bulk crystals, placed in the middle of such stacks' channels, HSE06 gave a value for 43, and was 0.13 eV off on average (7% of the gap). That missed our marks, but beat predicting no change between like cases. Against 24 measured levels of transition metals placed likewise, HSE06 was 0.18 eV off on average (13% of the gap). That passed our check. Against 9 measured levels in insulators, which are less surely assigned, HSE06 gave a value for 7, and was 0.54 eV off on average (8% of the insulator's calculated gap), mostly too low. That missed our marks, but beat predicting no change between like cases. Against 36 measured valence offsets at insulators, HSE06 was 0.73 eV off on average (36% of their size), mostly too low. That missed our marks, but beat predicting no change between like cases. HSE06's isotropic hyperfine couplings were a median of 22% from 9 measured ones. That missed our marks, but beat predicting no change between like cases."}], "members": [{"member": "0%: a vacancy of O, with amorphous HfO₂", "note": "In HSE06's charge +4 the passivant has left the vacancy's neighbours, and bonds only to O116 and O243. The vacancy has itself moved or spread, so that charge's energies and levels include a rearrangement, which the bare defect's may lack. In HSE06's charge +3 the passivant has left the vacancy's neighbours, and bonds only to O201 and O50. That charge's energies and levels are those of the open vacancy with the passivant beside it. Bare: In HSE06's charge +2 every held start rebonded, so that the defect left the site at which it was made, or spread into the glass. A level to a charge that stayed includes that rearrangement, which needn't be undone when the carrier returns. Bare: In r²SCAN charge +1 lies 1.33 eV lower, by its relaxation alone, once the defect has moved to a site nearby, which isn't counted here. With the passivant: In HSE06's charge +4 every held start rebonded, so that the defect left the site at which it was made, or spread into the glass. A level to a charge that stayed includes that rearrangement, which needn't be undone when the carrier returns. With the passivant: In r²SCAN charge +3 lies 1.56 eV lower, by its relaxation alone, once the defect has moved to a site nearby, which isn't counted here. With the passivant: In r²SCAN charge +2 lies 0.83 eV lower, by its relaxation alone, once the defect has moved to a site nearby, which isn't counted here.", "HSE06": 3.57, "HISS": 4.13, "TASK": 2.93, "r²SCAN": 2.72}, {"member": "100%: a vacancy of O, with amorphous ZrO₂", "note": "In HSE06's charge +4 the passivant has left the vacancy's neighbours, and bonds only to O116 and O243. The vacancy has itself moved or spread, so that charge's energies and levels include a rearrangement, which the bare defect's may lack. In HSE06's charge +3 the passivant has left the vacancy's neighbours, and bonds only to O116 and O243. The vacancy has itself moved or spread, so that charge's energies and levels include a rearrangement, which the bare defect's may lack. Bare: In HSE06's charge +2 and +1 every held start rebonded, so that the defect left the site at which it was made, or spread into the glass. A level to a charge that stayed includes that rearrangement, which needn't be undone when the carrier returns. Bare: In r²SCAN charge 0 lies 0.98 eV lower, by its relaxation alone, once the defect has moved to a site nearby, which isn't counted here. Bare: In charge −2 the atoms ended in different forms in HSE06 and r²SCAN, so part of their difference is one of structure. With the passivant: In HSE06's charge +4 and +3 every held start rebonded, so that the defect left the site at which it was made, or spread into the glass. A level to a charge that stayed includes that rearrangement, which needn't be undone when the carrier returns. With the passivant: In r²SCAN charge +2 lies 0.75 eV lower, by its relaxation alone, once the defect has moved to a site nearby, which isn't counted here.", "HSE06": 3.54, "HISS": 4.12, "TASK": 2.76, "r²SCAN": 2.66}], "agreement": {"margin": 0.05, "HISS against HSE06": {"on_each_member's_sign": {"agree": 2, "disagree": 0}, "on_each_pair's_order": {"agree": 0, "disagree": 0, "too_close_to_tell": 1}, "mean_difference": 0.57, "mean_absolute_difference_as_percent_of_the_mean_size": 16.0, "mean_absolute_difference_in_changes_between_members_as_percent_of_their_mean_size": null}, "TASK against HSE06": {"on_each_member's_sign": {"agree": 2, "disagree": 0}, "on_each_pair's_order": {"agree": 0, "disagree": 0, "too_close_to_tell": 1}, "mean_difference": -0.71, "mean_absolute_difference_as_percent_of_the_mean_size": 20.0, "mean_absolute_difference_in_changes_between_members_as_percent_of_their_mean_size": null}, "r²SCAN against HSE06": {"on_each_member's_sign": {"agree": 2, "disagree": 0}, "on_each_pair's_order": {"agree": 0, "disagree": 0, "too_close_to_tell": 1}, "mean_difference": -0.865, "mean_absolute_difference_as_percent_of_the_mean_size": 24.3, "mean_absolute_difference_in_changes_between_members_as_percent_of_their_mean_size": null}}}, {"quantity": "the level +1/0 with the passivant, in eV over the valence edge of the material that each member names", "methods_and_checks": [{"for": ["0%: a vacancy of O, with amorphous HfO₂"], "about": "Plane-wave PAW DFT, with waves that fade out about a cutoff of 510 eV and end at 561, the one k-point (¼, ¼, ¼) and 0.01 eV of Gaussian smearing. The meta-GGA r²SCAN and the screened hybrid HSE06 each relaxed all the atoms, at a fixed lattice. The learned potential PET-MAD proposed the forms. Each defect is in its lowest held charge, and a group such as OH is whole unless a note says otherwise. A layer's band edges are calculated apart, in the same functional on a k-mesh, and lined up by the potential at its inner atoms. They are the bulk material's, and lack a thin layer's confinement, though a monolayer's are those of the lone sheet. A crystal's have r²SCAN's shift from spin–orbit coupling, which nothing else has, and a glass's lie in the tails of its bands. Against 10 measured activation energies of H₂'s reaction with dangling bonds and of the H's loss, with zero-point terms, HSE06 was 0.35 eV off on average (16% of their size). That missed our marks, but beat predicting no change between like cases. The others' mean misses were: HISS 0.36 eV (17%), r²SCAN 0.39 eV (18%). At the Si and Ge of a channel, its barriers counted from H₂ in the gas were on average 0.33 eV too low (21%), and its energies to free an H atom 0.48 eV too high (18%). Some of the measured barriers count from H₂ dissolved in the oxide, which could move that first error by 0.1 eV (6%) either way. Those are all in Si, SiGe, SiC or SiO₂, and no other material's, passivant's or step's energy was checked. r²SCAN's anharmonic X–H stretches were on average 2.6% from 12 measured ones, some of them on free surfaces. That failed our check, as it did no better between like cases than predicting no change. Against 10 measured levels of dangling bonds at Si and SiC under SiO₂, HSE06 was 0.58 eV off on average (28% of the gap). That failed our check, as it did no better between like cases than predicting no change. On Si its +1/0 levels were on average 0.31 eV too low (28%), and its 0/−1 levels 0.13 eV too high (12%). On SiC those of a C adatom over a second-layer C, which may not be the measured centre, were 2.01 eV too high (62%). Against 46 measured levels of main-group defects in bulk crystals, placed in the middle of such stacks' channels, HSE06 gave a value for 43, and was 0.13 eV off on average (7% of the gap). That missed our marks, but beat predicting no change between like cases. Against 24 measured levels of transition metals placed likewise, HSE06 was 0.18 eV off on average (13% of the gap). That passed our check. Against 9 measured levels in insulators, which are less surely assigned, HSE06 gave a value for 7, and was 0.54 eV off on average (8% of the insulator's calculated gap), mostly too low. That missed our marks, but beat predicting no change between like cases. Against 36 measured valence offsets at insulators, HSE06 was 0.73 eV off on average (36% of their size), mostly too low. That missed our marks, but beat predicting no change between like cases. HSE06's isotropic hyperfine couplings were a median of 22% from 9 measured ones. That missed our marks, but beat predicting no change between like cases. For amorphous HfO₂ on amorphous Al₂O₃, the HSE06 barrier for electrons from amorphous HfO₂ into amorphous Al₂O₃, as a mean over its interfaces, is 0.35 eV (126%) under the difference of their measured barriers on Si, and has the opposite sign, so which side's band edge is the higher is probably wrong here."}, {"for": ["100%: a vacancy of O, with amorphous ZrO₂"], "about": "Plane-wave PAW DFT, with waves that fade out about a cutoff of 510 eV and end at 561, the one k-point (¼, ¼, ¼) and 0.01 eV of Gaussian smearing. The meta-GGA r²SCAN and the screened hybrid HSE06 each relaxed all the atoms, at a fixed lattice. The learned potential PET-MAD proposed the forms. Each defect is in its lowest held charge, and a group such as OH is whole unless a note says otherwise. A layer's band edges are calculated apart, in the same functional on a k-mesh, and lined up by the potential at its inner atoms. They are the bulk material's, and lack a thin layer's confinement, though a monolayer's are those of the lone sheet. A crystal's have r²SCAN's shift from spin–orbit coupling, which nothing else has, and a glass's lie in the tails of its bands. Against 10 measured activation energies of H₂'s reaction with dangling bonds and of the H's loss, with zero-point terms, HSE06 was 0.35 eV off on average (16% of their size). That missed our marks, but beat predicting no change between like cases. The others' mean misses were: HISS 0.36 eV (17%), r²SCAN 0.39 eV (18%). At the Si and Ge of a channel, its barriers counted from H₂ in the gas were on average 0.33 eV too low (21%), and its energies to free an H atom 0.48 eV too high (18%). Some of the measured barriers count from H₂ dissolved in the oxide, which could move that first error by 0.1 eV (6%) either way. Those are all in Si, SiGe, SiC or SiO₂, and no other material's, passivant's or step's energy was checked. r²SCAN's anharmonic X–H stretches were on average 2.6% from 12 measured ones, some of them on free surfaces. That failed our check, as it did no better between like cases than predicting no change. Against 10 measured levels of dangling bonds at Si and SiC under SiO₂, HSE06 was 0.58 eV off on average (28% of the gap). That failed our check, as it did no better between like cases than predicting no change. On Si its +1/0 levels were on average 0.31 eV too low (28%), and its 0/−1 levels 0.13 eV too high (12%). On SiC those of a C adatom over a second-layer C, which may not be the measured centre, were 2.01 eV too high (62%). Against 46 measured levels of main-group defects in bulk crystals, placed in the middle of such stacks' channels, HSE06 gave a value for 43, and was 0.13 eV off on average (7% of the gap). That missed our marks, but beat predicting no change between like cases. Against 24 measured levels of transition metals placed likewise, HSE06 was 0.18 eV off on average (13% of the gap). That passed our check. Against 9 measured levels in insulators, which are less surely assigned, HSE06 gave a value for 7, and was 0.54 eV off on average (8% of the insulator's calculated gap), mostly too low. That missed our marks, but beat predicting no change between like cases. Against 36 measured valence offsets at insulators, HSE06 was 0.73 eV off on average (36% of their size), mostly too low. That missed our marks, but beat predicting no change between like cases. HSE06's isotropic hyperfine couplings were a median of 22% from 9 measured ones. That missed our marks, but beat predicting no change between like cases."}], "members": [{"member": "0%: a vacancy of O, with amorphous HfO₂", "note": "In HSE06 these two charges are never the lowest together. In HSE06's charge +4 the passivant has left the vacancy's neighbours, and bonds only to O116 and O243. The vacancy has itself moved or spread, so that charge's energies and levels include a rearrangement, which the bare defect's may lack. In HSE06's charge +3 the passivant has left the vacancy's neighbours, and bonds only to O201 and O50. That charge's energies and levels are those of the open vacancy with the passivant beside it. Bare: In HSE06's charge +2 every held start rebonded, so that the defect left the site at which it was made, or spread into the glass. A level to a charge that stayed includes that rearrangement, which needn't be undone when the carrier returns. Bare: In r²SCAN charge +1 lies 1.33 eV lower, by its relaxation alone, once the defect has moved to a site nearby, which isn't counted here. With the passivant: In HSE06's charge +4 every held start rebonded, so that the defect left the site at which it was made, or spread into the glass. A level to a charge that stayed includes that rearrangement, which needn't be undone when the carrier returns. With the passivant: In r²SCAN charge +3 lies 1.56 eV lower, by its relaxation alone, once the defect has moved to a site nearby, which isn't counted here. With the passivant: In r²SCAN charge +2 lies 0.83 eV lower, by its relaxation alone, once the defect has moved to a site nearby, which isn't counted here.", "HSE06": 2.36, "HISS": 2.83, "TASK": 1.57, "r²SCAN": 1.51}, {"member": "100%: a vacancy of O, with amorphous ZrO₂", "note": "In HSE06 these two charges are never the lowest together. In HSE06's charge +4 the passivant has left the vacancy's neighbours, and bonds only to O116 and O243. The vacancy has itself moved or spread, so that charge's energies and levels include a rearrangement, which the bare defect's may lack. In HSE06's charge +3 the passivant has left the vacancy's neighbours, and bonds only to O116 and O243. The vacancy has itself moved or spread, so that charge's energies and levels include a rearrangement, which the bare defect's may lack. Bare: In HSE06's charge +2 and +1 every held start rebonded, so that the defect left the site at which it was made, or spread into the glass. A level to a charge that stayed includes that rearrangement, which needn't be undone when the carrier returns. Bare: In r²SCAN charge 0 lies 0.98 eV lower, by its relaxation alone, once the defect has moved to a site nearby, which isn't counted here. Bare: In charge −2 the atoms ended in different forms in HSE06 and r²SCAN, so part of their difference is one of structure. With the passivant: In HSE06's charge +4 and +3 every held start rebonded, so that the defect left the site at which it was made, or spread into the glass. A level to a charge that stayed includes that rearrangement, which needn't be undone when the carrier returns. With the passivant: In r²SCAN charge +2 lies 0.75 eV lower, by its relaxation alone, once the defect has moved to a site nearby, which isn't counted here.", "HSE06": 2.7, "HISS": 3.18, "TASK": 1.98, "r²SCAN": 1.9}], "agreement": {"margin": 0.05, "HISS against HSE06": {"on_each_member's_sign": {"agree": 2, "disagree": 0}, "on_each_pair's_order": {"agree": 1, "disagree": 0}, "mean_difference": 0.475, "mean_absolute_difference_as_percent_of_the_mean_size": 18.8, "mean_absolute_difference_in_changes_between_members_as_percent_of_their_mean_size": 2.9}, "TASK against HSE06": {"on_each_member's_sign": {"agree": 2, "disagree": 0}, "on_each_pair's_order": {"agree": 1, "disagree": 0}, "mean_difference": -0.755, "mean_absolute_difference_as_percent_of_the_mean_size": 29.8, "mean_absolute_difference_in_changes_between_members_as_percent_of_their_mean_size": 20.6}, "r²SCAN against HSE06": {"on_each_member's_sign": {"agree": 2, "disagree": 0}, "on_each_pair's_order": {"agree": 1, "disagree": 0}, "mean_difference": -0.825, "mean_absolute_difference_as_percent_of_the_mean_size": 32.6, "mean_absolute_difference_in_changes_between_members_as_percent_of_their_mean_size": 14.7}}}]}